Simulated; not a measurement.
{"formula": "Tl3CeBr7", "space_group": "Cm", "property": "relaxed structure and formation energy", "method": {"name": "r²SCAN+rVV10", "program": "our DFT code", "known_error": "On compounds with a large volume per atom in our tests, it missed measured formation enthalpies by 0.06 eV per atom and volumes by 1.7% on average. Its competing phases and elements may have used any of our builds. Put on one zero, their energies agreed within 0.13 meV per atom in nine of ten, but about one magnetic run in fifty ended in another state."}, "notes": ["The values with spin–orbit coupling rest on a further run, with no atom moved. All the others leave it out. In our tests on six compounds, our DFT code and VASP differed by 0.01 eV per atom on average in the coupling's effect on the formation energy.", "The hull is built from a list of measured and predicted phases of these elements, in the same method. Most of those were relaxed by a learned potential and then loosely by DFT, which in a few left the potential's cell as it was.", "Without spin–orbit coupling, which lowers free atoms of Tl, Pb, Bi and Po, the cohesive energy is too high.", "A label such as Tl1 counts that element's sites, in the structure's order.", "The formation energy is relative to hcp Tl, fcc Ce and solid Br₂.", "Our list of phases has no other structure of this formula, so none was compared.", "r²SCAN leaves the 4f electron of trivalent Ce at the Fermi level, which can make an insulator a metal. A partly filled 4f shell has several states in r²SCAN, and a calculation can end in one that is up to 0.1 eV per atom above the lowest.", "Without spin–orbit coupling, the gap in r²SCAN+rVV10 of a halide of Tl or Pb is typically about 10% too narrow.", "With spin–orbit coupling a gap in r²SCAN+rVV10 is usually too narrow, so it needn't be nearer the real one than the gap without."], "caution": "Some of these results are doubtful; see the notes after them.", "structure": {"cell": {"a": 11.193, "b": 9.62, "c": 8.896, "beta": 127.16}, "sites": [["Tl", "2a", 0, 0, 0], ["Tl", "4b", 0.0121, 0.2976, 0.6142], ["Ce", "2a", 0.571, 0, 0.1714], ["Br", "2a", 0.3546, 0, 0.2357], ["Br", "2a", 0.731, 0, 1.0241], ["Br", "2a", 0.8886, 0, 0.5339], ["Br", "4b", 0.1278, 0.229, 0.3411], ["Br", "4b", 0.3737, 0.1825, 0.8565]], "relaxed_in": "r²SCAN+rVV10", "before_relaxation": {"source": "a calculated one from the Alexandria database", "space_group": "Cm", "cell": {"a": 11.523, "b": 10.163, "c": 8.876, "beta": 126}, "sites": [["Tl", "2a", 0, 0, 0], ["Tl", "4b", 0.0009, 0.283, 0.5755], ["Ce", "2a", 0.5598, 0, 0.132], ["Br", "2a", 0.3609, 0, 0.2243], ["Br", "2a", 0.7044, 0, 0.9613], ["Br", "2a", 0.8654, 0, 0.4778], ["Br", "4b", 0.1218, 0.2403, 0.3074], ["Br", "4b", 0.3717, 0.1789, 0.8314]]}}, "values": {"formation_energy_eV_per_atom": -1.299, "energy_above_hull_meV_per_atom": 62, "cohesive_energy_eV_per_atom": 3.28, "band_gap_eV": 0.84, "gap_is_direct": true, "least_direct_gap_eV": 0.84, "density_g_per_cm3": 5.71, "volume_Å3_per_atom": 34.7, "magnetic_order": "none", "formation_energy_with_spin_orbit_eV_per_atom": -1.254, "band_gap_with_spin_orbit_eV": 0.72, "least_direct_gap_with_spin_orbit_eV": 0.72, "dimensions_of_bonding": 3, "is_polar": true, "nearest_neighbours_Å": {"Ce–Br": 2.79, "Tl–Br": 3.07}, "neighbours": {"Tl1": "7 Br at 3.15 to 3.54 Å", "Tl2": "7 Br at 3.07 to 3.51 Å", "Ce": "7 Br at 2.79 to 3.03 Å", "Br1, Br2, Br4 and Br5": "1 Ce at 2.79 to 2.89 Å and 3 Tl at 3.15 to 3.51 Å", "Br3": "1 Ce at 3.03 Å and 3 Tl (2 at 3.07 and 1 at 3.54 Å)"}, "shortest_distances_of_other_pairs_Å": {"Tl–Tl": 3.89}, "lowest_mixture_of_other_formulas": [{"formula": "Tl2CeBr5", "space_group": "Pnma", "share_of_atoms": 0.727, "formation_energy_eV_per_atom": -1.604, "structure_is_from": "Alexandria"}, {"formula": "Tl2Br3", "space_group": "C2/c", "share_of_atoms": 0.151, "formation_energy_eV_per_atom": -0.826, "structure_is_from": "the Materials Project"}, {"formula": "TlBr3", "space_group": "C2/m", "share_of_atoms": 0.121, "formation_energy_eV_per_atom": -0.577, "structure_is_by_analogy": true}], "energy_above_that_mixture_meV_per_atom": 62}, "notes_on_the_results": {"notes": ["DFT reaches this structure both by itself and after a learned potential has taken the relaxation's first steps. No distortion of lower symmetry was looked for, except any that an order of spins or orbitals brings, so the crystal may be unstable against one.", "The crystal's relaxation moved far from the starting structure.", "Through its 7 Br, Tl1 shares edges with 6 Tl and 2 Ce, and corners with 2 Tl and 3 Ce. Through its 7 Br, Tl2 shares edges with 6 Tl and 3 Ce, and corners with 2 Tl and 1 Ce. Through its 7 Br, Ce shares edges with 8 Tl, and corners with 5 Tl.", "No moments survive from a start with parallel spins.", "The band gap is direct, at the zone-boundary point k = (0, 0, 0.5). Here k is in the reciprocal axes of the conventional cell.", "Its Ce comes out tetravalent, with no moment, which is doubtful in a compound without N, O, F or Cl: in our tests Ce was trivalent in all 30 such compounds that had a gap and a measured structure, though most of their formulas ask for that. So the real crystal, if it exists, may have moments on Ce, and then a narrower gap or none, whatever the method's usual error."]}, "run_times": {"relaxation_and_ground_state": ["The learned potential PET-MAD, first guess at the structure, which DFT may not use (11 atoms): 21 s on 4 vCPUs (AMD EPYC).", "Our DFT code, r²SCAN+rVV10 single point, 3 runs (11 atoms): from 24 s (36 k-points) to 30 s (24 k-points, spin-polarised) on 4 vCPUs (Intel Xeon), summing to 81 s.", "Our DFT code, r²SCAN+rVV10 single point, 2 runs (11 atoms, 128 k-points): 5 to 6 s each on 16 vCPUs (AMD EPYC).", "Our DFT code, r²SCAN+rVV10 relaxation, 4 runs (11 atoms): from 12 s (24 k-points, 5 steps) to 23 s (45 k-points, 8 steps) on 16 vCPUs (Intel Xeon), summing to 59 s.", "Our DFT code, r²SCAN+rVV10 single point with band energies, 2 runs (11 atoms, 75 k-points): 8 s (bands at 89 k-points) and 12 s (bands at 13 k-points) on 16 vCPUs.", "Our DFT code, r²SCAN+rVV10+SOC single point with band energies, 2 runs (11 atoms, 36 k-points): 8 s (bands at 11 k-points) and 10 s (with a search for the band edges over many further k-points) on 16 vCPUs (AMD EPYC).", "Together these used 36 vCPU-minutes."]}}